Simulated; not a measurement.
{"material": "amorphous Ta₆₂B₂₆N₆Nb₆", "nominal_atomic_percent": {"B": 26.0, "N": 6.0, "Nb": 6.0, "Ta": 62.0}, "how_its_cells_were_made": "The learned potential PET-MAD-S 1.6 cooled 6 melts of about 100 atoms (starting temperature 4500 K) at 120 K/ps, with its pressure corrected to DFT's, to 45% of their starting temperature, and then to 300 K in a few ps. VASP, in r²SCAN at one k-point, without spin, then relaxed each glass's atoms and volume at 0 K. Springs keep nitrogen atoms from pairing while a cell is hot, so a real melt might lose that nitrogen as gas. So fast a quench leaves more disorder than a real glass has, and the composition may really crystallise or unmix.", "cell": "Number 1 of 6. One cell's values scatter about the glass's.", "atoms_in_the_cell": {"B": 26, "N": 6, "Nb": 6, "Ta": 62}, "structure": {"method": "A learned potential's quench, relaxed in r²SCAN by VASP.", "cubic_cell_side_angstrom": 11.308, "positions_angstrom": {"B": [[0.64, 10.12, 0.16], [0.3, 7.1, 9.33], [3.7, 2.34, 4.31], [8.38, 1.24, 5.44], [7.43, 9.88, 0.75], [2.91, 9.68, 8.99], [10.61, 0.05, 11.0], [6.93, 11.18, 7.79], [1.25, 2.24, 7.31], [9.33, 3.26, 1.28], [10.65, 5.95, 8.44], [6.05, 8.57, 3.06], [5.54, 5.89, 0.72], [1.14, 0.46, 10.72], [4.52, 9.4, 2.83], [3.03, 7.72, 0.63], [3.63, 4.74, 6.75], [7.85, 0.43, 4.02], [0.9, 0.37, 4.07], [4.11, 10.76, 1.78], [0.44, 7.17, 4.55], [7.6, 9.58, 8.14], [6.61, 3.75, 9.4], [9.97, 3.83, 10.86], [11.13, 9.52, 6.72], [1.9, 2.94, 8.79]], "N": [[6.05, 7.97, 6.07], [10.62, 6.56, 5.29], [8.65, 7.13, 3.43], [1.53, 3.87, 0.55], [2.54, 7.19, 7.39], [9.67, 3.97, 4.67]], "Nb": [[5.14, 8.69, 0.62], [3.55, 2.42, 6.7], [7.27, 2.4, 2.23], [7.57, 3.73, 5.06], [3.38, 0.01, 4.35], [3.91, 4.25, 8.98]], "Ta": [[4.49, 4.42, 4.74], [0.83, 7.74, 0.17], [1.18, 4.44, 7.21], [1.8, 6.68, 2.7], [7.46, 8.28, 10.15], [10.49, 2.31, 3.29], [9.67, 8.31, 8.42], [10.5, 7.52, 2.49], [9.41, 11.07, 7.35], [8.78, 0.43, 1.44], [0.53, 7.28, 6.95], [0.22, 4.87, 4.42], [2.0, 0.77, 2.07], [4.45, 6.89, 2.63], [2.65, 6.44, 5.34], [4.52, 8.67, 4.94], [7.12, 9.88, 5.78], [7.88, 2.14, 7.66], [7.75, 4.8, 0.25], [8.14, 2.3, 10.64], [9.76, 6.44, 10.67], [0.5, 9.98, 9.13], [6.08, 4.38, 7.19], [2.44, 3.83, 2.48], [4.6, 6.84, 7.19], [2.92, 10.16, 11.07], [5.53, 1.57, 8.97], [10.0, 11.04, 4.73], [2.79, 7.46, 9.45], [3.2, 5.45, 0.31], [6.9, 6.74, 4.52], [11.03, 1.87, 9.1], [5.25, 9.72, 8.98], [8.38, 9.35, 3.05], [7.37, 7.23, 1.57], [9.64, 9.24, 0.28], [5.78, 0.37, 0.14], [4.48, 1.85, 2.25], [8.87, 5.02, 2.99], [1.53, 2.46, 4.88], [9.53, 8.3, 5.38], [8.17, 11.01, 9.84], [2.69, 0.65, 8.72], [5.97, 4.6, 2.56], [9.42, 5.44, 6.41], [2.36, 9.24, 2.23], [1.01, 0.21, 6.46], [6.19, 10.91, 2.77], [2.59, 9.23, 6.93], [1.06, 9.32, 4.61], [11.09, 10.62, 2.24], [2.66, 2.36, 10.95], [11.15, 4.9, 1.39], [8.87, 4.48, 8.84], [11.28, 2.19, 0.59], [5.78, 6.15, 9.76], [0.79, 4.72, 9.99], [5.91, 1.66, 4.88], [7.39, 7.25, 7.43], [4.74, 11.11, 6.72], [5.36, 3.4, 0.04], [10.32, 2.52, 6.26]]}}, "density": {"method": "The volume that VASP's r²SCAN gave after the learned potential's quench.", "known_error": "Against 31 measured amorphous metals it was 3% high on average, and its root-mean-square error in a change was 9%.", "g_per_cm3": 13.9}, "resistivity": {"method": "Calculated by the Kubo–Greenwood formula, in r²SCAN without spin, by our plane-wave PAW DFT code, at 500 eV on a shifted 3×3×3 mesh. The formula's delta function is broadened to a half-width of 0.1 eV at 1/e of its height. The conductivity is averaged over the axes. The structure is VASP's relaxed one, with no thermal motion, so the temperature enters only by the Fermi function. Spin–orbit coupling, localisation beyond the cell, and a real sample's impurities, voids and surfaces are left out.", "known_error": "It narrowly missed our bar on 93 measured amorphous metals with under 40% of Mn, Fe and Co. It was about 10% low on average, and the root-mean-square error of the logarithm was 26% (32% among films), against 53% for one constant. By a split made afterwards, the 71 that are based on transition metals give 21% against 28%, with 83% of clearly different pairs in the right order, where our bar is 85%. All ten that measure over 300 µΩ cm came out at 0.4 to 0.7 of that. Only one of the 93 held nitrogen, and none was a boride or phosphide of an early transition metal.", "cautions": ["Some of these results are doubtful; see the notes after them."], "at_300_k_microohm_cm": 209.0, "at_other_broadenings_microohm_cm": {"0.05 eV": 198.0, "0.2 eV": 195.0, "0.4 eV": 179.0}, "notes_on_the_results": {"cautions": ["In this cell, the program found no broadening at which the conductivity is level at 300 K.", "The ten checked alloys that were calculated at over 200 µΩ cm came out at 0.5 to 1.4 of their measured values, and mostly too low."]}}, "density_of_states": {"method": "Our sums over the same levels, in r²SCAN without spin, by our plane-wave PAW DFT code, each broadened by exp(−x²/s²) with s = 0.15 eV, and counting both spins.", "known_error": "It wasn't checked against measurements. A measured Sommerfeld coefficient is larger than the bare one, by the electrons' coupling to vibrations and spins.", "at_the_fermi_level_per_ev_and_atom": 0.48}, "run_times": ["r²SCAN ground state and Kubo–Greenwood sums in our DFT code (100 atoms): 188 s on 16 vCPUs (AMD EPYC)."]}